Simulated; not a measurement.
{"formula": "C2H6MnO6P2", "space_group": "P-1", "property": "refractive index and optical absorption", "method": {"name": "r²SCAN+rVV10 by independent particles, moved to HSE06's gap, without excitons, local fields, phonons or spin–orbit coupling", "program": "dft", "known_error": "We have no test on magnets, and in our tests on 54 other crystals with direct gaps over 1.2 eV, it missed the refractive index measured below the gap by 3% on average."}, "notes": ["In a magnet one shift for all transitions is crude, and those within an ion's own shell, which colour many such crystals, are missing.", "The onsets share the error of HSE06's gap. We have no test on such salts of divalent manganese, and in our tests on ten ionic halides without moments, to which it gave 4 to 6 eV, HSE06 was 1.1 to 2.6 eV narrower than the measured band gap.", "The remaining notes are on the crystal's structure and ground state.", "Without a U, the gap in r²SCAN+rVV10 of a compound with moments on an open d shell can be several times too narrow.", "r²SCAN+rVV10 can choose the wrong magnetic order, or give one to a crystal that really has none."], "caution": "The crystal's structure or ground state is in some doubt; see the notes after the results.", "structure": {"cell": {"a": 5.456, "b": 7.652, "c": 8.038, "alpha": 83.28, "beta": 75.62, "gamma": 80.56}, "sites": [["Mn", "2i", 0.2024, 0.2969, 0.4927], ["H", "2i", 0.0278, 0.8511, 0.7262], ["H", "2i", 0.1822, 0.3319, 0.9415], ["H", "2i", 0.2572, 0.4998, 0.0473], ["H", "2i", 0.2164, 0.9824, 0.0215], ["H", "2i", 0.2905, 0.6396, 0.3231], ["H", "2i", 0.4647, 0.8053, -0.0035], ["C", "2i", 0.1426, 0.4737, 0.9612], ["C", "2i", 0.4061, 0.9367, 0.0457], ["P", "2i", 0.2437, 0.588, 0.7525], ["P", "2i", 0.3664, 0.9111, 0.2758], ["O", "2i", 0.0916, 0.537, 0.6347], ["O", "2i", 0.1756, 0.7924, 0.7757], ["O", "2i", 0.1836, 0.7603, 0.333], ["O", "2i", 0.2145, 0.0809, 0.3486], ["O", "2i", 0.3854, 0.1563, 0.6745], ["O", "2i", 0.4667, 0.4503, 0.3085]], "relaxed_in": "r²SCAN+rVV10", "starting_structure": "a measured one from the Crystallography Open Database"}, "values": {"refractive_index_at_long_wavelengths": 1.63, "electronic_permittivity": 2.65, "refractive_index_at_589_nm": 1.64, "refractive_index_at_589_nm_by_polarisation": {"at 37° from b": 1.62, "at 18° from c": 1.63, "at 36° from a": 1.67}, "birefringence_at_long_wavelengths": 0.045, "birefringence_at_589_nm": 0.046, "abbe_number": 75, "onset_of_direct_absorption_at_1_per_μm_eV": 6.95, "onset_above_band_gap_eV": 1.31, "onset_of_direct_absorption_at_10_per_μm_eV": 8.3, "direct_absorption_at_589_nm_per_μm": 0, "efficiency_of_an_ideal_solar_cell_0.5_μm_thick_by_direct_absorption_percent": 0.0}, "ground_state": {"method": "r²SCAN+rVV10", "program": "dft", "energy_above_hull_meV_per_atom": 34, "magnetic_order": "ferromagnetic", "kind_of_order_is_decided_in_this_method": false}, "notes_on_the_results": {"notes": ["Every transition is moved up by 1.81 eV, which makes the least direct gap 5.86 eV, as in HSE06. The band gap in HSE06 is 5.64 eV, and without phonons nothing is absorbed between the two.", "The transition across r²SCAN+rVV10's least direct gap, at Γ, is forbidden or nearly so: its Kane energy 2|p|²/m is under 0.01 eV. The first transition at that point whose mean Kane energy is 1 eV or more lies 2.10 eV higher.", "Direct absorption that is under 1 per μm, but can still matter in a thick piece, begins at the least direct gap of 5.86 eV.", "Some polarisation reaches 1 per μm at 6.59 eV, and at 7.38 eV all of them do, a spread of 0.79 eV. The first polarisation lies at 25° from c and the last at 45° from b, 74° apart.", "The remaining notes are on the crystal's structure and ground state.", "The magnetic order is undecided, since the lowest states are too close to rank with confidence.", "The gap depends on the order: in r²SCAN+rVV10 and on the same k-points, another state, with opposed spins and no net moment, has a gap that is 0.14 eV wider."]}, "run_times": {"this_property": ["HSE06 single point with band energies (34 atoms, 18 k-points, bands at 8 k-points, spin-polarised): 58 s on 16 vCPUs (AMD EPYC).", "r²SCAN+rVV10 single point with independent-particle optics, 2 runs (34 atoms, 144 k-points, spin-polarised): 95 s (1 k-point for the optics, 61 empty bands) and 16 min (90 empty bands) on 16 vCPUs (AMD EPYC).", "Together these used 5.0 vCPU-hours."]}}